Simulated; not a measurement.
{"formula": "K5AgBi2", "space_group": "R-3m", "property": "lattice thermal conductivity", "of": {"temperature_K": 300}, "method": {"name": "the phonons' Boltzmann equation with three-phonon, four-phonon and isotope scattering, and wave-like tunnelling between branches, on forces from r²SCAN+rVV10", "program": "The DFT code, phono3py 4.13 and FourPhonon 1.3, with our own scripts for the force constants", "known_error": "In our tests near 300 K, some in PBEsol, crystals that were too anharmonic for this method or had imaginary modes came out at 0.3 to 4 times the measured value."}, "notes": ["The crystal is taken as perfectly ordered, and any mixing of its elements on one kind of site, as in a solid solution, would usually lower the conductivity, and greatly if their masses differ widely.", "An element's sites are numbered in the order in which the structure lists them.", "Wavevectors q are in the reciprocal axes of the conventional cell.", "The vibrations are calculated without spin–orbit coupling, which can shift them with such heavy atoms.", "The remaining notes are on the crystal's structure and ground state.", "The ground state's two gaps alone don't show whether spin–orbit coupling has inverted the bands.", "With spin–orbit coupling a gap in r²SCAN+rVV10 is usually too narrow, unless the bands are inverted, so it needn't be nearer the real one than the gap without."], "caution": "Some of these results are doubtful; see the notes after them.", "values": {"conductivity_W_per_m_K": null}, "structure": {"cell": {"a": 6.005, "c": 29.308}, "sites": [["K", "3a", 0, 0, 0], ["K", "6c", 0, 0, 0.1314], ["K", "6c", 0, 0, 0.2826], ["Ag", "3b", 0, 0, 0.5], ["Bi", "6c", 0, 0, 0.4067]], "relaxed_in": "r²SCAN+rVV10", "starting_structure": "a calculated one from the Alexandria database"}, "ground_state": {"method": "r²SCAN+rVV10", "program": "dft", "energy_above_hull_meV_per_atom": 1, "magnetic_order": "none"}, "notes_on_the_results": {"notes": ["The conductivity isn't settled, since in displacements as large as thermal motion's at 300 K the cubic forces are 30.9% of the harmonic ones, and we trust force constants of the lattice at rest only up to 30%. Its phonons' widths are on average 7.6% of their frequencies. The fitted force constants give no imaginary phonon.", "The solution itself came to 0.43 W/(m K), as a mean over directions. That and the figures below may be far off, and count as no values. In our tests, crystals that were too anharmonic mostly came out at 0.4 to 0.9 times their measured conductivities, but CuI at 4 times. The force constants were fitted to the forces in 108 randomly displaced supercells, with Born charges found by perturbation theory with r²SCAN.", "By direction, the solution came to 0.42 W/(m K) in the plane of a and b, and 0.45 along c.", "The heat capacity is 1.07 MJ/(m³ K). In displacements as large as classical thermal motion's, the cubic forces are 31% of the harmonic ones. The strongest bonds set that figure, which says little of a loosely held atom. Over all the modes, most of which carry little heat, the phonons' widths are on average 7.6% of their frequencies. Four-phonon collisions make 17% of the scattering of those that carry the heat.", "Half of the heat is carried by phonons below 23 cm⁻¹, and nine tenths below 68, in a spectrum that reaches 175 and whose widest gap runs from 141 to 169. Half is carried by free paths of over 7.8 nm, in modes that hold 1.2% of the heat capacity. Half is carried by phonons that are faster than 1.5 km/s, and half by those that live longer than 4.6 ps. These medians follow whichever modes still carry the heat, so more scattering can raise them.", "By frequency, in steps of 10 cm⁻¹ from zero, the shares of the heat are 8, 38, 19, 13, 6, 3, 2, 2, 2 and 2%, with 4% above 100. By branch, counted from the lowest at each wavevector, the first 6 carry 24, 26, 21, 8, 6 and 1%, and the other 18 together 15%.", "These are the 8 modes with the largest shares of the heat on this mesh of 1,521 wavevectors, each with its number of equivalent wavevectors, its frequency, speed and lifetime, and their joint share: branch 3 at q = (1/13, 0, 0), ×6, 14 cm⁻¹, 2.7 km/s, 18 ps, 4.3%; branch 2 at q = (1/13, 0, 1/3), ×6, 12 cm⁻¹, 2.4 km/s, 22 ps, 3.3%; branch 3 at q = (0, 0, 1/3), ×2, 12 cm⁻¹, 3.1 km/s, 32 ps, 2.7%; branch 3 at q = (0, 1/13, 1/3), ×6, 14 cm⁻¹, 2.3 km/s, 17 ps, 2.4%; branch 2 at q = (0, 1/13, 1/3), ×6, 12 cm⁻¹, 2.2 km/s, 18 ps, 2.4%; branch 2 at q = (1/13, 0, 0), ×6, 7 cm⁻¹, 1.5 km/s, 27 ps, 2.0%; branch 1 at q = (1/13, 0, 1/3), ×6, 7 cm⁻¹, 1.4 km/s, 29 ps, 1.6%; branch 2 at q = (0, 1/13, 2/3), ×6, 14 cm⁻¹, 2.5 km/s, 12 ps, 1.6%. The modes nearest Γ also stand for the longer waves that the mesh misses, so their shares, and those of the lowest frequencies, depend on the mesh. The four-phonon rates are sampled at random, so the lifetime and share of a mode that is scattered mostly that way can be far off.", "It would be 16% higher without four-phonon scattering, the same with one isotope of each element, and 1% lower by relaxation times, which treat every collision as resisting the flow. Tunnelling between modes gives 25% of it, or 0.11 W/(m K), which is left out of the shares of the heat above. Our own correction for the longest sound waves, which phono3py's mesh samples poorly, gives 7% of the conductivity. In grains of 100 nm, whose walls scatter every phonon, it is 0.38 W/(m K), or 88% as much. That includes 0.11 W/(m K) of tunnelling, which was calculated again with the walls' scattering added to the modes' widths. Of the heat in those grains, tunnelling aside, half is carried below 24 cm⁻¹ and nine tenths below 76, and the lowest three branches carry 66%. With tunnelling, the conductivity within such a grain is 0.38 W/(m K) along a, 0.38 along b and 0.39 along c. Tunnelling isn't calculated again for the mean values without four-phonon scattering and with one isotope of each element, but is held at 0.11 W/(m K).", "By the fitted force constants, the lowest optical mode at Γ is 29 cm⁻¹, moving the atoms mostly perpendicular to c, with 88% of its kinetic energy on Bi and 12% on K; and the lowest mode of the waves that double the cell, at q = (0, 0, 3/2), is 8 cm⁻¹, moving the atoms mostly perpendicular to c, with 75% of its kinetic energy on Bi and 25% on K (14% on K3). Under 40 cm⁻¹ the fit can be off by tens of cm⁻¹, and can hide a weak instability. A mode can be low because its atoms are heavy, so these shares needn't show which atom is held most loosely.", "At 300 K its phonons are strongly damped. Heat then also shifts their frequencies, which is left out, and can change the value by a third or more.", "In its harmonic spectrum, by frozen waves, a mode at Γ or on the zone's boundary is too soft, beside the calculation's noise, to be sure of its frequency or that it's real.", "The remaining notes are on the crystal's structure and ground state.", "At its size, the gap in r²SCAN+rVV10 is typically 20 to 40% too narrow, by our tests, and can be under half the real one."]}, "run_times": {"this_property": ["Drawing of randomly displaced supercells: 1 s on 4 vCPUs (AMD EPYC).", "r²SCAN+rVV10 single point, 94 runs: from 5 s (40 atoms, 3 k-points) to 36 s (24 atoms, 3×3×3 k-mesh) on 16 vCPUs, summing to 25 min.", "r²SCAN+rVV10 single point, 18 runs (24 atoms): from 21 s (6 k-points) to 36 s (2×2×2 k-mesh) on 4 vCPUs (Intel Xeon), summing to 8.4 min.", "r²SCAN DFPT permittivity and Born charges with their ground state (8 atoms, 108 k-points, further k-points of its own for the field's response): 61 s on 16 vCPUs (Intel Xeon).", "phono3py and FourPhonon, phonon Boltzmann transport with three-phonon scattering and randomly sampled four-phonon processes, after a fit of force constants to given forces (8 atoms, 1,521 three-phonon q-points): 3.1 min on 16 vCPUs (AMD EPYC).", "Together these used 8.2 vCPU-hours."]}}